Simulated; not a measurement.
{"formula": "V3O5F", "space_group": "Pmn2_1", "property": "band gap and magnetic moments under pressure", "method": {"name": "r²SCAN+U (U = 1 eV on V), from cells of slightly less and more volume with the shape and atoms relaxed, at 0 K", "program": "dft", "known_error": "In our tests of r²SCAN on nine mostly stiff crystals without moments, the gap's dE/d ln V was on average 1.0 eV from the measured one and its dE/dP 7 meV per GPa, though a soft crystal's error per GPa can be many times that, and those tests say nothing of a magnet's slopes."}, "notes": ["The remaining notes are on the crystal's structure and ground state.", "In our tests on oxides, the gap in r²SCAN with a U missed measured ones by 0.5 eV on average, and was about as often too wide as too narrow.", "r²SCAN+U can choose the wrong magnetic order, or give one to a crystal that really has none."], "values": {"gap_slope_with_pressure_meV_per_GPa": -11.6, "gap_slope_with_log_volume_eV": 2.14, "least_direct_gap_slope_with_log_volume_eV": 2.01, "log_moment_slope_with_log_volume": 0.23, "hydrostatic_bulk_modulus_GPa": 185}, "structure": {"cell": {"a": 2.986, "b": 4.541, "c": 13.613}, "sites": [["V", "2a", 0, 0.2031, 0], ["V", "2a", 0, 0.2118, 0.3139], ["V", "2a", 0, 0.2915, 0.6569], ["O", "2a", 0, 0.5162, 0.2242], ["O", "2a", 0, 0.5741, 0.5506], ["O", "2a", 0, 0.9275, 0.0883], ["O", "2a", 0, 0.9543, 0.4208], ["O", "2a", 0, 0.9727, 0.7559], ["F", "2a", 0, 0.5593, 0.8863]], "relaxed_in": "r²SCAN+U (U = 1 eV on V)", "starting_structure": "a calculated one from the Materials Project"}, "ground_state": {"method": "r²SCAN+U", "program": "dft", "energy_above_hull_meV_per_atom": 0, "band_gap_eV": 0.36, "magnetic_order": "ferromagnetic"}, "notes_on_the_results": {"notes": ["With 1% less and more volume (steps of 0.01 in ln V), and the shape and atoms relaxed, in the same magnetic order, the pressure changes by +1.94 and −1.75 GPa, which is a bulk modulus of 185 GPa. Each 1% of volume changes a by 0.18%, b by 0.42% and c by 0.39%.", "The r²SCAN+U gap changes by −22 meV when squeezed and by +21 meV when stretched, so dE/d ln V is 2.14 eV and dE/dP is −11.6 meV per GPa.", "The least direct gap changes by −19 meV when squeezed and by +21 meV when stretched, so its dE/d ln V is 2.01 eV and its dE/dP is −10.9 meV per GPa.", "The integral of the spin density's size, which is 0.53 μB per atom, changes by −0.24% when squeezed and by +0.21% when stretched, so d ln m/d ln V is 0.23. The net moment doesn't change."]}, "run_times": {"this_property": ["r²SCAN+U relaxation in a fixed cell, 8 runs (18 atoms, 192 k-points, spin-polarised): from 25 s (1 step) to 84 s (6 steps) on 16 vCPUs (AMD EPYC), summing to 7.5 min.", "r²SCAN+U single point with band energies, 3 runs (18 atoms, 192 k-points, spin-polarised): from 23 s (bands at 49 k-points) to 29 s (bands at 50 k-points) on 16 vCPUs (AMD EPYC), summing to 78 s.", "Together these used 2.3 vCPU-hours."]}}